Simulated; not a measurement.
{"film": "amorphous In–Ga–Zn oxide (In:Ga:Zn = 2:1:3)", "defect": "one added H", "method": "Plane-wave PAW DFT in VASP 6.6.1, with the potentials In_d, Ga_d_GW, Zn, O and H, at 450 eV, in a periodic amorphous cell of about 72 metal atoms, made self-consistent at the one k-point (¼, ¼, ¼). Each run begins with a rough one in PBEsol, which in a charged cell gives a BRMIX warning, as it starts from neutral atoms. Every run is a single point at a structure that r²SCAN relaxed in our DFT code, in a cell that a learned potential had quenched. A defect's structure is a minimum from a search about one site. It needn't be the lowest there, nor its charge the stable one. The cell has one defect for about 100 O, and a uniform background cancels any charge. Its O are matched to the perfect film's by the least movement, which also names any vacant site, and a distance from the defect is from the nearest of that site and its H. r²SCAN and LAK are meta-GGAs, and HSE06 is a screened hybrid. A shift is a core electron's binding energy, as XPS sees it, less its element's mean in the perfect cell. An initial-state shift has no hole, and is that of the depth of r²SCAN's 1s level, for the metals too. A shift with the hole comes from the cost in total energy of taking an electron from one atom's O 1s, In 3d, Ga 2p or Zn 2p shell and out of the cell, while the valence electrons relax, without spin, and the atoms and the other core electrons are held. That cost less the 1s level's depth is set against its mean over eight O, or two atoms of that metal, drawn at random from the perfect cell, and the difference is added to the initial-state shift. A defect's cell is aligned with the perfect one on the levels of the half of the atoms that lie furthest from the defect. The atoms described are any hydroxyl's O, the nearest metal to any H on metal and, where electrons are trapped, the nearby metal or pair of metals whose spheres gain most s electrons in r²SCAN. Beside an H, those must also match the metals that hold the electrons in our DFT code. If that leaves no O or no metal, the most changed one is added, which is that within 4 Å whose 1s level the defect moves most, up or down. In, Ga and Zn count as bonded to O within 2.65, 2.35 and 2.5 Å, and to H within 2.45, 2.2 and 2.25, and H to O within 1.3.", "film's_making": "The film is modelled by 7 cubic, periodic and stoichiometric cells of 162 atoms, with no surface and no hydrogen of their own. A learned potential cooled each from a melt, at 10 K/ps from 1,900 to 700 K, at no pressure. 3 more of this film's cells were dropped for beginning to crystallise. r²SCAN relaxed the cells to zero pressure, though a cube keeps a shear stress of about 1 GPa, and aged them: it put a vacancy (neutral, and +2) or a proton at each O, or a hydride beside each metal atom, relaxed, undid that and relaxed again, and kept any form that was over 0.04 eV lower with no O–O or metal–metal bond. A wider search can still find lower ones. A sputtered or ALD film isn't made so, and its structure may differ.", "known_errors": "An initial-state shift can have the wrong sign beside a defect: in our first 450 or so defects, r²SCAN's hole added 0.4 to 1.0 eV at a hydroxyl, and took 0.3 to 1.0 eV from a metal with trapped electrons, 0.2 ± 0.1 from a hydride's metal and 0.1 ± 0.2 from an O beside a vacancy. Beside a charged defect that was alone, with no free carriers, the shifts would be roughly 0.2 eV higher for each positive charge and lower for each negative one, which can be 100% of them, and that isn't added. The few drawn atoms leave the zero of the shifts with a hole unsure by about 0.04 eV, or 8% of a shift of 0.5 eV. In five defects' cells, a cutoff of 600 eV or four k-points moved r²SCAN's shifts by at most 0.01 eV, or 2% of their mean size. Between gases, such shifts were within about 5% of those of PySCF with all electrons, though each metal had only two or three gases. No larger cell was tried, and no second code has repeated a film.", "lab_check": "Against hydroxyls' measured O 1s shifts in eight crystalline hydroxides and oxyhydroxides, r²SCAN's were 14% (0.16 eV) off on average, mostly too small, which passes our bar of 25%. LAK's and HSE06's were 12% off. In amorphous InGaZnO₄, ZnGa₂O₄ and ZnAl₂O₄, seven separations of O 1s from a metal's line, less the same in that metal's own oxide, were 92% (0.23 eV) off in r²SCAN, which misses that bar, though the sources themselves scatter by 0.1 to 0.3 eV. The shifts of metal–metal bonds in GaSe and InSe had the right sign and were 33% too small, but are too few for a test. No shift at a vacancy or a hydride was checked.", "series": "XPS shifts: added H atoms in amorphous In–Ga–Zn oxide (In:Ga:Zn = 2:1:3)", "cell": {"name": "cell 4, site 84", "atoms_with_no_defect": "In24 Ga12 Zn36 O90", "side_Å": 12.63, "film's_density_g/cm³": 6.06}, "charge": "−1", "hydrogen_is": "a hydroxyl", "atoms_within_4_Å_of_the_defect_or_described_below,_by_their_numbers_in_this_cell,_xyz_in_Å": "H 162: 0.00 0.00 0.00; O 120: -0.82 -0.10 0.56; O 85: 1.19 0.48 -0.89; Zn 44: -0.65 1.61 1.55; In 10: -2.02 -1.22 -0.81; O 81: 1.38 -1.67 1.25; Zn 57: 0.72 -0.42 2.51; In 16: 0.21 0.87 -2.66; In 14: 2.69 -0.81 -0.21; O 90: -0.76 -0.98 -2.54; Ga 32: 1.88 2.16 -0.43; O 111: -1.45 1.98 -1.78; O 104: -0.63 -2.90 -0.68; O 95: 0.39 2.99 0.47; O 152: 0.94 1.54 2.75; O 84: 3.11 1.11 0.73; Zn 67: 0.36 -3.27 0.96; O 127: -2.44 1.56 2.17; O 149: 0.98 2.80 -2.12; O 115: 2.14 -2.33 -1.86; Ga 25: 0.39 -2.85 -2.30; Ga 34: -0.72 3.54 -1.05; O 158: -3.54 0.03 -1.70; O 87: -3.52 -1.56 0.79; In 8: -2.28 -2.08 2.68", "about_this_form": ["In r²SCAN this form's highest filled level lies over the conduction edge or within 0.3 eV of it, so in a larger cell the band may take its electrons.", "Its H is bonded as at charge +1, and metals nearby trap the two further electrons. Except in Ga-rich films with no In, such forms nearly always lie over their site's form at +1 in HSE06, even with the Fermi level at the conduction edge."], "atoms": [{"line": "O 1s of atom 120", "is": "a hydroxyl's O", "neighbours_(and_how_many_O_each_metal_has)": "Zn at 1.97 Å (4 O), In at 2.14 Å (6 O); H at 1.004 Å", "from_the_defect_Å": 1.0, "in_the_perfect_film": "Zn at 2.06 Å (4 O), Zn at 2.13 Å (5 O), In at 2.14 Å (5 O), In at 2.16 Å (6 O)", "moved_from_there_Å": 0.88, "initial-state_shift_in_r²SCAN_eV": 0.11, "of_which_the_change_from_the_perfect_film_eV": 0.34, "shift_with_the_hole_eV": {"r²SCAN": 0.63, "LAK": 0.73, "HSE06": 0.58}}, {"line": "In 3d of atom 8", "is": "a metal with a share of the trapped electrons", "neighbours": "O at 2.23, 2.31 and 2.32 Å; nearest metal Zn at 3.07 Å", "from_the_defect_Å": 4.09, "in_the_perfect_film": "O at 2.14, 2.14, 2.25, 2.26 and 2.26 Å; nearest metal Zn at 3.07 Å", "moved_from_there_Å": 0.29, "s_electrons_gained_in_r²SCAN": 0.31, "initial-state_shift_in_r²SCAN_eV": 0.51, "of_which_the_change_from_the_perfect_film_eV": 0.06, "shift_with_the_hole_eV": {"r²SCAN": -0.71, "LAK": -0.7, "HSE06": -0.88}}], "other_atoms_within_4_Å": {"columns": "the atom (and its neighbours), its distance from the defect in Å, its initial-state shift in r²SCAN, and the change in that from the perfect film, in eV", "rows": ["O 85 (In2Ga) 1.56 -0.45 0.08", "Zn 44 (4 O) 2.32 0.39 0.13", "In 10 (6 O) 2.50 -0.09 -0.19", "O 81 (InZn3) 2.50 -0.32 0.29", "Zn 57 (4 O, was 5 O) 2.65 0.17 0.45", "In 16 (5 O) 2.81 0.25 0.14", "In 14 (6 O) 2.82 -0.65 0.10", "O 90 (In2GaZn, was In2Zn) 2.82 0.06 0.04", "Ga 32 (5 O) 2.90 0.16 0.09", "O 111 (InGa2) 3.04 0.02 -0.01", "O 104 (InGaZn2) 3.05 0.31 0.10", "O 95 (InGa2Zn) 3.05 0.78 0.11", "O 152 (Zn4) 3.29 0.05 0.26", "O 84 (InGaZn2) 3.38 -0.23 0.13", "Zn 67 (4 O) 3.43 -0.05 0.15", "O 127 (In2Zn2) 3.61 -0.05 0.29", "O 149 (In2Ga2) 3.65 -0.17 0.05", "O 115 (InGaZn2) 3.67 0.22 0.01", "Ga 25 (5 O, was 4 O) 3.69 0.11 0.07", "Ga 34 (5 O) 3.76 0.06 -0.01", "O 158 (In2Ga) 3.93 0.02 -0.11", "O 87 (In4) 3.93 0.39 0.24"]}, "initial-state_shifts_in_r²SCAN_of_the_cell's_89_O_other_than_a_hydroxyl's": {"mean_change_from_the_perfect_film_of_the_13_within_4_Å_eV": 0.11, "greatest_eV": {"here": 0.78, "at_the_same_sites_in_the_perfect_film": 0.77}, "number_over_+0.8_eV": {"here": 0, "at_the_same_sites_in_the_perfect_film": 0}}, "rough_addition_to_the_shifts_beside_the_defect_if_it_were_alone,_with_no_background_or_free_carriers,_as_a_point_charge_in_the_film's_calculated_static_permittivity_eV": -0.19, "mean_seconds_for_one_hole_on_16_vCPUs,_with_the_last_two_starting_from_r²SCAN's_orbitals": {"the start in PBEsol": 215, "r²SCAN": 376, "LAK": 526, "HSE06": 2524}, "run_times": ["r²SCAN ground state, with core levels and field gradients, in VASP, 2 runs (162 to 163 atoms): 672 to 733 s each on 16 vCPUs (AMD EPYC, Intel Xeon).", "single points with a core hole in r²SCAN, then LAK, then HSE06, in VASP, 2 runs (163 atoms): 3,527 to 3,757 s each on 16 vCPUs (AMD EPYC).", "LAK ground state, with core levels and field gradients, in VASP (163 atoms): 735 s on 16 vCPUs (AMD EPYC).", "HSE06 ground state, with core levels and field gradients, in VASP (163 atoms): 3,666 s on 16 vCPUs (AMD EPYC)."]}